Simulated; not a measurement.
{"what": "Modifying a surface, as before an etch: O replaced by 2 F, on a rearranged form of fluorinated wurtzite ZnO(10-10), with F", "coverage": "1 exchange in the cell, which is 0.7 per nm², or 1/8 for each (1×1) cell of the unreconstructed face", "series": "The coverage changes, through 1, 2, 3, 4 and 6 in the cell.", "method": "Plane-wave PAW DFT in our DFT code, with a smooth cutoff centred on 570 eV, a Γ-centred 2×2 mesh, a dipole correction, and Gaussian smearing of 0.02 eV, extrapolated to zero. Slabs and gases were relaxed in r²SCAN+rVV10. RPBE, rev-vdW-DF2 and HSE06 are single points on the r²SCAN+rVV10 structures and lattice, and of those only rev-vdW-DF2 has dispersion. The cell keeps the untreated lattice, so a modified layer can be strained. Energies have no zero-point, thermal or spin–orbit terms, and none is a barrier. Each slab's energy had a search for lower electronic states, spin-polarised ones included (a lighter one in HSE06). Each gas is the lowest of a few shapes, in each functional's own lowest spin, which needn't be the measured ground state.", "starting_surface": "Zn₆₄F₃₂O₄₈, over 134.1 Å². The slab was cut from the bulk crystal, with 4 bilayers, of which the lowest 2 are held. Some of the top layer's O were each exchanged for two F, at places that were sought with the learned potential PET-MAD and ranked in r²SCAN+rVV10. That layer is an oxyfluoride, with about a quarter of the F below the surface. Its back has the same ending, which is held too. All that, and any count in its name, describes the surface as it was first made. A further search with nothing added, on learned potentials and then in DFT, found a rearranged form, which is the start here. Its energy against the first, in eV a cell, is -1.62 in r²SCAN+rVV10, -2.11 in RPBE and -1.62 in rev-vdW-DF2. Back bonds broken: 16 Zn–F and 8 Zn–O. New ones: 8 Zn–F and 12 Zn–O. Atoms other than H, N, O, S and halogens that lie over 1.2 Å from the first places that they best match: 4 Zn (up to 3.6 Å; 2 lifted, by up to 1.5). Its top, from which heights count, lies 0.9 Å above the first form's. A real surface needn't have this form.", "search": "Basin hopping with short anneals, on the learned potentials PET-MAD-XS and PET-MAD-S (1.6), which have no spin, tried 4,013 structures, with the added atoms on the surface, in its bonds and beneath it. The lowest from a search that began on the surface as it was first made was a start and a candidate too. The surface's own atoms could move, but none was added or lost beyond the exchange, which fixes only the net composition. A structure didn't count if a molecule had come off, if two like added atoms had bonded, if one lay among the held atoms, or if it stood over 6 Å above the starting top. DFT calculated 17 of them and relaxed 11, with PET-MAD-S choosing the optimiser's steps. The lowest in this cell needn't be the real surface's form, nor one that it can reach.", "known_errors": "This surface's values haven't been checked against measurements. On elemental metals, r²SCAN+rVV10 overbound 14 measured adatoms by a mean 12% of their bonds (0.41 eV), and RPBE erred by 5%. Against nine measured enthalpies of reactions among main-group gases, the bare electronic energies were off by a mean 2% (0.16 eV) in r²SCAN+rVV10, 8% in RPBE, 5% in rev-vdW-DF2 and 2% in HSE06. Against four of tungsten's fluorides, which also lack spin–orbit coupling, r²SCAN+rVV10 overbound by a mean 7% (0.9 eV). Removal energies haven't been checked against measurements, and aren't etch rates. They can jump by several eV between coverages, with how well the hole heals. Of about 1,600 whose remaining atoms another calculation also reached, a fifth were over 10% lower with the rest in its lowest known form. RPBE's removal energies can be far below the others'. In one test each on Si, TiN and HfO₂, relaxing the slabs in RPBE at its own volume raised them by 1, 5 and 19% (up to 0.65 eV), which closed under a fifth of that difference. A second search, twice as hard and from another seed, ended over 0.05 eV a cell above or below the first in 3 of 78 plain overlayers, and in 33 of 76 rebuilt layers. Those 33 differed by a median 3% of the mean reaction energy (0.04 eV), and four by over 10%. On the same structures and one k-point, VASP differed from our DFT code by a mean 0.7% in both 173 reaction energies (0.01 eV) and 100 removal energies (0.03 eV). Lower structures can still have been missed. A rebuilt layer's shift of levels depends on the structure that its search ended in, which all the methods share. In 76 such layers a second search moved it by a mean 22% (0.24 eV) in r²SCAN+rVV10, and by up to 2 eV, with a change of sign. It moved 78 plain overlayers' shifts by a mean 4%, and seven of those by 0.05 to 0.5 eV.", "lowest_structure_in_r²SCAN+rVV10": "Back bonds broken in the cell, besides those of the atoms that were exchanged: 0. Added atoms that lie beneath a neighbour: 1.", "reaction_energies_eV (negative is downhill)": [{"reaction": "O(surface) + 2 HF(g) → 2 F(surface) + H₂O(g)", "mean_from_the_starting_surface": {"r²SCAN+rVV10": -0.91, "RPBE": -0.41, "rev-vdW-DF2": -0.61, "HSE06": -0.66}, "methods_on_its_sign": "they agree"}, {"reaction": "O(surface) + F₂(g) → 2 F(surface) + 1/2 O₂(g)", "mean_from_the_starting_surface": {"r²SCAN+rVV10": -4.05, "RPBE": -3.44, "rev-vdW-DF2": -3.61, "HSE06": -3.85}, "methods_on_its_sign": "they agree"}], "taking_off_an_atom": {"about": "The energy to take one atom of the surface into the gas, alone or with ligands from within 5 Å. PET-MAD-S ranked up to 12 unlike atoms that have enough within that reach, mostly with only their own and the nearest others, and DFT relaxed what the easiest of those left behind. That had no further search, so each value is an upper bound on its reaction's energy in this cell. A lone atom was taken from a modified site. Bonds and moves are net changes, since a like atom can drop into the hole. Only these products were tried.", "from_this_surface": [{"leaves_as": "ZnF₂(g)", "its_unpaired_electrons_in_r²SCAN+rVV10": 0, "energy_eV": {"r²SCAN+rVV10": 3.32, "RPBE": 2.07, "rev-vdW-DF2": 2.72, "HSE06": 2.87}, "methods_on_the_sign": "they agree", "bonds_cut": {"Zn–F": 4}, "net_bonds_gained_by_the_rest": {"Zn–F": 1}, "its_ligands": "It had 2 of its 2 ligands already.", "atoms_tried": 4, "largest_move_of_the_rest_Å": 0.9}]}, "the_modified_layer": {"about": "All in r²SCAN+rVV10, as means over each group. For the surface's own atoms, two numbers are the values before and after the modification. Bonds are judged by distance. A back bond joins two of the starting surface's atoms, other than H and terminal groups, and counts as broken once it's 25% longer or another atom has gone into it. ICOHP (more negative for a stronger covalent bond, and not a bond energy) and the bond order ICOBI come from our DFT code's own, still provisional projection, and compare only between bonds of the same elements. Bader's charges are left out where their basins are in doubt. Löwdin's depend on the projection, and show only trends.", "added_atoms": [{"atoms": "1 F, bonded to 3 Zn, with at least one of those over 0.6 Å above it", "height_over_those_Å": 0.02, "Bader_charge_e": -0.77, "Löwdin_charge_e": -0.73, "F–Zn": {"length_Å": 2.069, "range_Å": [1.97, 2.14], "ICOHP_eV": -1.11, "ICOBI": 0.13}}, {"atoms": "1 F, bonded to 3 Zn", "height_over_those_Å": 0.07, "Bader_charge_e": -0.79, "Löwdin_charge_e": -0.74, "F–Zn": {"length_Å": 2.032, "range_Å": [1.97, 2.08], "ICOHP_eV": -1.17, "ICOBI": 0.12}}], "lowest_and_highest_added_atom_over_the_starting_top_Å": [-3.19, -1.37], "mean_distance_to_the_nearest_like_added_atom_Å": {"F": 2.57}, "the_surface's_atoms": [{"atoms": "4 Zn, bonded to 1 F of the added atoms", "rise_Å": 0.15, "Bader_charge_e": [1.39, 1.43], "change_of_Löwdin_charge_e": 0.01, "back_bonds_an_atom": {"before": 4.0, "kept": 3.2, "lost_in_the_exchange": 0.8}, "kept_back_bonds": {"to": "F, O", "length_Å": [1.931, 1.934], "ICOHP_eV": [-1.83, -1.84], "ICOBI": [0.218, 0.222]}}, {"atoms": "1 Zn, bonded to 2 F of the added atoms", "rise_Å": 0.12, "Bader_charge_e": [1.34, 1.42], "change_of_Löwdin_charge_e": 0.03, "back_bonds_an_atom": {"before": 4.0, "kept": 3.0, "lost_in_the_exchange": 1.0}, "kept_back_bonds": {"to": "F, O", "length_Å": [1.954, 1.973], "ICOHP_eV": [-1.9, -1.85], "ICOBI": [0.227, 0.226]}}], "broken_back_bonds_in_the_cell": 0}, "levels_eV": {"about": "The edges are the highest filled and lowest empty levels on the mesh, from the vacuum over the top face. The whole slab's are often states of its untreated back, so the upper half's take only levels with a third or more of their weight above about the starting slab's middle, and can jump by 1 eV or more as a level crosses that share. They are a thin slab's, which may be surface states, and aren't the bulk's ionisation energy or electron affinity.", "edges": {"r²SCAN+rVV10": {"before": {"whole_slab": [-7.62, -5.79], "upper_half": [-7.69, -5.79]}, "after": {"whole_slab": [-7.64, -5.81], "upper_half": [-7.72, -5.81]}}, "HSE06": {"before": {"whole_slab": [-8.55, -5.43], "upper_half": [-8.67, -5.43]}, "after": {"whole_slab": [-8.57, -5.44], "upper_half": [-8.7, -5.44]}}}, "rise_of_the_vacuum_level_over_the_held_atoms'_potential": {"r²SCAN+rVV10": 0.02, "RPBE": 0.02, "rev-vdW-DF2": 0.02, "HSE06": 0.01}}, "other_structures": {"others_that_r²SCAN+rVV10_relaxed_to_within_0.01_to_0.2_eV_a_cell": 3, "some_with_other_sites_or_bonds (which needn't be the next lowest)": [{"r²SCAN+rVV10_energy_above_this_one_eV_a_cell": 0.18, "added_atoms": "1 F bonded to 2 Zn; 1 F bonded to 3 Zn, with at least one of those over 0.6 Å above it. Broken bonds of the surface's own: 0. New ones: 1."}]}, "structure": {"about": "Relaxed in r²SCAN+rVV10, in Cartesian Å, and without its 88 deepest atoms.", "cell": [[12.903, 0.0, 0.0], [0.0, 10.392, 0.0], [0.0, 0.0, 32.0]], "added": ["F 0.37 5.57 14.38", "F 1.71 4.33 12.57"], "others": ["F 12.78 4.45 16.62", "F 3.24 5.18 15.85", "F 6.51 5.12 15.69", "F 9.84 5.16 15.67", "Zn 1.47 4.55 15.64", "Zn 11.55 4.51 15.09", "Zn 4.83 4.49 15.07", "Zn 8.19 4.51 15.04", "F 4.99 2.56 14.95", "F 8.27 2.56 14.93", "F 11.68 2.54 14.87", "F 1.94 2.84 14.85", "F 1.64 10.07 13.10", "O 4.83 4.53 13.09", "Zn 1.61 2.32 13.07", "O 11.22 4.48 13.07", "O 8.06 4.52 13.06", "F 4.83 9.83 13.05", "Zn 4.84 2.50 13.04", "F 11.28 9.79 13.03", "F 8.08 9.81 13.03", "Zn 8.08 2.50 13.02", "Zn 11.27 2.51 13.01", "Zn 12.82 5.28 12.35", "Zn 6.46 5.17 12.25", "Zn 9.67 5.16 12.20", "Zn 6.45 10.30 12.18", "Zn 12.88 10.27 12.15", "O 6.46 1.88 12.15", "O 0.01 1.86 12.13", "Zn 9.68 10.28 12.11", "O 3.26 1.88 12.11", "O 9.68 1.85 12.11", "Zn 3.26 10.29 12.09", "Zn 3.40 5.22 12.06", "F 6.36 7.09 12.00", "F 0.06 7.17 11.98", "F 3.14 7.10 11.96", "F 9.66 7.09 11.95", "O 12.88 4.60 10.40", "O 6.45 4.54 10.35", "Zn 0.01 2.63 10.32", "O 6.45 9.73 10.31", "O 0.00 9.72 10.30", "Zn 6.46 2.58 10.29", "O 9.67 4.55 10.28", "Zn 3.23 2.59 10.27", "Zn 9.69 2.58 10.27", "O 3.22 9.74 10.24", "O 9.69 9.73 10.24", "O 3.26 4.56 10.22", "Zn 6.46 7.78 10.21", "Zn 0.00 7.77 10.17", "Zn 9.68 7.78 10.16", "Zn 3.22 7.79 10.14"]}, "run_times": ["r²SCAN+rVV10 relaxation of the starting surface in our DFT code, with other functionals' single points, 2 runs (144 atoms): 1,115 to 1,361 s each on 16 vCPUs (AMD EPYC, Intel Xeon).", "r²SCAN+rVV10 relaxations of a gas in our DFT code, with other functionals' single points, 5 runs (2 to 3 atoms): 143 to 1,851 s each on 8 vCPUs (AMD EPYC, Intel Xeon).", "relaxations with the treatment undone, on the learned potential PET-MAD-S (1.6): 144 s on 16 vCPUs (Intel Xeon 6975P-C).", "HSE06 single points in our DFT code, from r²SCAN+rVV10's states, 2 runs (144 to 145 atoms): 53 to 82 s each on one H100.", "basin hopping on the learned potentials PET-MAD-XS and PET-MAD-S (1.6), 2 runs (145 atoms): 1,613 to 1,725 s each on 16 vCPUs (AMD EPYC, Intel Xeon).", "r²SCAN+rVV10 relaxations of a coverage's candidates in our DFT code, with other functionals' single points (145 atoms): 4,971 s on 16 vCPUs (AMD EPYC 9755).", "r²SCAN+rVV10 relaxations of the surfaces that products leave behind, in our DFT code, with other functionals' single points (142 atoms): 2,881 s on 16 vCPUs (Intel Xeon Platinum 8488C)."]}